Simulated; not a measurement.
{"series": "ScI* → Sc* + I* on Al₃Sc(111)", "what_changes": "the layer that covers the face", "about": "These values are gathered from the members' own records, and the series may have further members that aren't given here. A pair of members is compared in the methods that have both. The methods disagree on it if two put it in opposite orders, each by more than any stated margin, and it's otherwise too close to tell if one is within that margin. Signs are counted likewise. A percentage is null where the mean size is within the margin. Agreement between methods doesn't show that they're right.", "quantities": [{"quantity": "the top above the reactants, in eV", "methods_and_checks": ["Plane-wave PAW DFT. rev-vdW-DF2 made the structures and vibrations, from starts that learned potentials proposed, and r²SCAN+rVV10, optB88-vdW and RPBE are single points on those structures. optB88-vdW is close kin to rev-vdW-DF2, so their agreement shows little. RPBE has no dispersion, so it binds large fragments too weakly, to the slab and to each other. A star marks what is adsorbed. Energies are electronic, with no zero-point energy unless they say so. PET-MAD ran with D3 dispersion. A covered cell keeps its whole layer, and no barrier to getting through that is counted. Against 15 barriers of small molecules on Ru, Rh, Ir and NiAl, derived from measurements (three are those of functionals that match molecular beams, one of them RPBE), the mean absolute error was 0.41 eV (46% of the mean size) in rev-vdW-DF2, 0.50 (55%) in r²SCAN+rVV10, 0.35 (39%) in optB88-vdW and 0.16 (18%) in RPBE. On average rev-vdW-DF2 put the 7 from the gas 0.56 eV (77%) too low, the 5 splittings on the surface 0.29 eV (31%) too low and the 3 recombinations 0.28 eV (22%) too high. In rev-vdW-DF2, 29 differences between them of over 0.2 eV (0.87 on average) were 58% off, and 86% had the right sign. So rev-vdW-DF2 missed our pass mark (0.2 eV and 25%, with differences under 50% off and 85% right in sign). RPBE met it. Trends between faces are barely tested. No measured case had a halogen, a precursor or a large ligand, or was on Mo or a silicide. That check is of clean faces. Among spectators only two values were checked, water's binding among O on Ru and CO's barrier to burning among O on Rh (with 0.44 of a layer, against the measured 0.5), and the mean absolute error was 0.18 eV (20% of the mean size) in rev-vdW-DF2, 0.33 (37%) in r²SCAN+rVV10, 0.18 (21%) in optB88-vdW and 0.27 (30%) in RPBE. These are too few for a pass."], "members": [{"member": "none", "note": "In DFT a rough band between a minimum of the reactants and one of the products showed no saddle above both, so the top is the highest minimum on it.", "rev-vdW-DF2": 0.87, "r²SCAN+rVV10": 1.0, "optB88-vdW": 0.9, "RPBE": 0.94}, {"member": "Al*, 16 in the cell, or 13.8 a nm²", "note": "Its own record lists doubts.", "rev-vdW-DF2": 1.1, "r²SCAN+rVV10": 1.15, "optB88-vdW": 1.17, "RPBE": 1.23}], "agreement": {"margin": 0.05, "all methods but RPBE": {"on_each_member's_sign": {"agree": 2, "disagree": 0}, "on_each_pair's_order": {"agree": 1, "disagree": 0}}, "all methods": {"on_each_member's_sign": {"agree": 2, "disagree": 0}, "on_each_pair's_order": {"agree": 1, "disagree": 0}}, "r²SCAN+rVV10 against rev-vdW-DF2": {"on_each_member's_sign": {"agree": 2, "disagree": 0}, "on_each_pair's_order": {"agree": 1, "disagree": 0}, "mean_difference": 0.09, "mean_absolute_difference_as_percent_of_the_mean_size": 9.1, "mean_absolute_difference_in_changes_between_members_as_percent_of_their_mean_size": 34.8}, "optB88-vdW against rev-vdW-DF2": {"on_each_member's_sign": {"agree": 2, "disagree": 0}, "on_each_pair's_order": {"agree": 1, "disagree": 0}, "mean_difference": 0.05, "mean_absolute_difference_as_percent_of_the_mean_size": 5.1, "mean_absolute_difference_in_changes_between_members_as_percent_of_their_mean_size": 17.4}, "RPBE against rev-vdW-DF2": {"on_each_member's_sign": {"agree": 2, "disagree": 0}, "on_each_pair's_order": {"agree": 1, "disagree": 0}, "mean_difference": 0.1, "mean_absolute_difference_as_percent_of_the_mean_size": 10.2, "mean_absolute_difference_in_changes_between_members_as_percent_of_their_mean_size": 26.1}}}]}